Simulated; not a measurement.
{"formula": "Hf3FeZn2", "space_group": "Cmmm", "property": "plasma frequency and Fermi velocity", "method": {"name": "r²SCAN", "program": "The DFT code and BoltzTraP2 26.3.1", "known_error": "In our tests on 28 metals, its plasma frequencies missed the measured ones by 13% in the median and were mostly too high, most of all in the magnets Fe and FeSn, at 1.7 and 2.6 times the measured."}, "notes": ["BoltzTraP2 interpolated the bands from 1134 irreducible k-points. The sums over the Fermi surface are at 300 K, without spin–orbit coupling. The plasma frequency is Drude's, unscreened. All electrons are taken to have one mean free path λ, which isn't calculated. Correlations that make electrons heavier are left out.", "These are the figures of the magnetic order that is given, and can change much with that order.", "The remaining notes are on the crystal's structure and ground state.", "r²SCAN puts the magnetic metals Cr, Fe and Co too low in energy beside many of their compounds, so one that has been made can seem unstable, most of all where that element is among its competing phases.", "r²SCAN can give a metal moments that are too large, or that the real one lacks, and can choose the wrong order."], "structure": {"cell": {"a": 4.602, "b": 13.776, "c": 6.501}, "sites": [["Hf", "4k", 0, 0, 0.2439], ["Hf", "8n", 0, 0.3293, 0.2392], ["Fe", "4i", 0, 0.1625, 0], ["Zn", "2b", 0.5, 0, 0], ["Zn", "2c", 0.5, 0, 0.5], ["Zn", "4j", 0, 0.1642, 0.5]], "relaxed_in": "r²SCAN", "starting_structure": "a calculated one from the Alexandria database"}, "values": {"plasma_frequency_eV": 2.76, "rms_fermi_velocity_1e5_m_per_s": 3.05, "resistivity_times_mean_free_path_1e-16_ohm_m2": 21.5, "lowest_plasma_frequency_eV": 2.33, "highest_plasma_frequency_eV": 3.02, "resistivity_times_mean_free_path_along_best_axis_1e-16_ohm_m2": 19.2, "resistivity_times_mean_free_path_along_worst_axis_1e-16_ohm_m2": 28.3, "spin_polarisation_of_current_percent": 32}, "ground_state": {"method": "r²SCAN", "program": "dft", "energy_above_hull_meV_per_atom": 31, "magnetic_order": "ferrimagnetic"}, "notes_on_the_results": {"notes": ["The plasma frequency is 3.02 eV along a, 2.89 along c and 2.33 along b, with a root mean square of 2.76.", "The resistivity times λ is 19.2 × 10⁻¹⁶ Ω m² along a, 19.2 along c and 28.3 along b, with a harmonic mean of 21.5.", "The mean plasma frequency is 2.25 eV for the majority spin and 1.61 eV for the minority spin, which add in squares. In these sums the two spins have 0.41 and 0.13 states per eV and atom, with root-mean-square velocities of 2.85 and 3.61 × 10⁵ m/s. With one relaxation time, the current's spin polarisation is 32%, in favour of the majority spin."]}, "run_times": {"this_property": ["r²SCAN single point with band energies, 8 runs (12 atoms, 432 k-points, spin-polarised): from 27 s (bands at 72 k-points) to 1.9 min (bands at 320 k-points) on 16 vCPUs, summing to 9.0 min.", "BoltzTraP2, band interpolation and Boltzmann transport, 4 runs (12 atoms): from 4 s (13 bands, 72 irreducible k-points) to 9 s (15 bands, 1,134 irreducible k-points) on 4 vCPUs (Intel Xeon), summing to 23 s.", "Together these used 2.4 vCPU-hours."]}}